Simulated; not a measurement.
{"formula": "CoCu", "space_group": "R-3m", "property": "orbital make-up of the electronic states", "method": {"name": "r²SCAN, with Löwdin's projections of the states", "program": "our DFT code", "known_error": "In our tests on 61 crystals, our DFT code and VASP agreed within 0.05 eV on a centre and 1 point on a share nine times in ten, but another choice of orbitals often changes a share by 10 to 60% of itself, and typically moves a centre by 0.1 eV, or by 0.3 for an early metal's d and 0.7 for a metal's p."}, "notes": ["Our DFT code projects the states on free atoms' orbitals, made orthogonal by Löwdin's method, and our own script averages over energy, so counts and shares are approximate.", "A shell's centre is the mean energy of the middle 80% of its filled states, over all its element's atoms, and its marks are the means around their 10% and 90% points. Its count includes its share of the bonds, so a formally empty shell has one too.", "Energies are from the Fermi level, and states are counted down to −12 eV. A shell may have gaps between its marks, so its centre is a mean and needn't be a level. Weight in a distant band can pull a mark far out, and the centre too.", "Densities of states are of both spins, and are converged to about 5%, except beside narrow peaks and in dips. Those at the Fermi level are averaged over about 0.1 eV, so beside a steep edge they take in its tail.", "The rest of the states lies in shells that aren't named, such as most elements' outer s, or in no orbital, as between the atoms. Most metals' empty p shells aren't projected on, so their neighbours' counts and shares take in part of that weight.", "The remaining notes are on the crystal's structure and ground state.", "r²SCAN puts the magnetic metals Cr, Fe and Co too low in energy beside many of their compounds, so one that has been made can seem unstable, most of all where that element is among its competing phases.", "r²SCAN can give a metal moments that are too large, or that the real one lacks, and can choose the wrong order."], "caution": "The crystal's structure or ground state is in some doubt; see the notes after the results.", "values": {"filled_shells": {"Co 3d": {"electrons_per_atom": 7.8, "centre_eV": -2.84, "lower_mark_eV": -5.0, "upper_mark_eV": -0.9}, "Cu 3d": {"electrons_per_atom": 9.8, "centre_eV": -3.09, "lower_mark_eV": -4.7, "upper_mark_eV": -1.8}}, "states_at_the_fermi_level_per_eV_per_atom": 0.53, "mean_states_per_eV_per_atom_in_ranges_from_the_fermi_level": {"−1.5 to 0 eV": 0.77, "−0.3 to 0 eV": 0.55, "0 to 0.3 eV": 0.58, "0 to 1.5 eV": 0.72}, "shares_at_the_fermi_level_percent": {"Co 3d": 62, "Cu 3d": 11, "the rest": 27}, "states_at_the_fermi_level_per_eV_per_atom_of_its_element": {"Co 3d": 0.66, "Cu 3d": 0.12}}, "structure": {"cell": {"a": 2.497, "c": 49.344}, "sites": [["Co", "6c", 0, 0, 0.0608], ["Co", "6c", 0, 0, 0.3127], ["Cu", "6c", 0, 0, 0.1878], ["Cu", "6c", 0, 0, 0.4367]], "relaxed_in": "r²SCAN", "starting_structure": "a calculated one from the Open Quantum Materials Database"}, "ground_state": {"method": "r²SCAN", "program": "our DFT code", "energy_above_hull_meV_per_atom": 40, "magnetic_order": "ferromagnetic", "kind_of_order_is_decided_in_this_method": false}, "notes_on_the_results": {"notes": ["Within 1.5 eV of the Fermi level the density of states, per eV and atom and averaged over about 0.1 eV, is highest (1.29) at the lower end of that range. Within 1.5 eV of the Fermi level it is lowest (0.52) at −0.05 eV.", "The remaining notes are on the crystal's structure and ground state.", "The magnetic order is undecided, since the lowest states are too close to rank with confidence."]}, "run_times": {"this_property": ["Our DFT code, r²SCAN single point with density of states (8 atoms, 16×16×16 k-mesh, 30×30×30 k-mesh for the density of states, spin-polarised): 7.0 min on 16 vCPUs (AMD EPYC)."]}}